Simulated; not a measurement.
{"formula": "Y2Co2GeSiC", "space_group": "Cm", "property": "altermagnetism and spin splitting", "method": {"name": "r²SCAN", "program": "dft", "known_error": "Its classing of a given order agreed with a second analysis for all 137 antiferromagnets in our tests, so it is as sure as the calculated order and structure."}, "notes": ["The remaining notes are on the crystal's structure and ground state.", "r²SCAN puts the magnetic metals Cr, Fe and Co too low in energy beside many of their compounds, so one that has been made can seem unstable, most of all where that element is among its competing phases.", "r²SCAN can give a metal moments that are too large, or that the real one lacks, and can choose the wrong order."], "structure": {"cell": {"a": 10.654, "b": 3.904, "c": 6.812, "beta": 129.33}, "sites": [["Y", "2a", 0, 0, 0], ["Y", "2a", 0.121, 0, 0.5901], ["Co", "2a", 0.362, 0, 0.2011], ["Co", "2a", 0.7522, 0, 0.3733], ["Ge", "2a", 0.4033, 0, 0.5919], ["Si", "2a", 0.724, 0, 0.0076], ["C", "2a", 0.5586, 0, 0.2918]], "relaxed_in": "r²SCAN", "starting_structure": "a calculated one from the Open Quantum Materials Database"}, "values": {"is_altermagnet": false, "largest_spin_moment_within_a_sphere_μB": 0.69}, "ground_state": {"method": "r²SCAN", "program": "dft", "energy_above_hull_meV_per_atom": 25, "magnetic_order": "antiferromagnetic"}, "notes_on_the_results": {"notes": ["In the calculated order, spins are parallel out to 2.88 Å, and opposed in all of the Co1–Co2 pairs at 3.53 Å and in none of the Co1–Co1 pairs at 3.90 Å. An element's sites are numbered as they come in the structure. The real crystal's pattern can be another.", "It isn't an altermagnet, since a translation takes one spin's atoms to the other's, which makes the two spins' bands the same at every k-point. None of the orders that were searched is one."]}}